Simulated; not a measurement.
{"formula": "RbLiCrO4", "space_group": "P31c", "property": "Seebeck coefficient against doping and temperature", "of": {"carriers": "electrons"}, "method": {"name": "Boltzmann equation at a constant relaxation time, on HSE06's bands with spin–orbit coupling, as our own script fitted them to its levels and r²SCAN's", "program": "The DFT code and BoltzTraP2 26.3.1", "known_error": "In our only tests with gaps over 1 eV in r²SCAN, on three oxides and TiCoSb, whose gaps reach 2.2 eV, it fell short of all 14 measured coefficients, typically by a third. Our checks add no k-points between the lines that a note describes, so a value can occasionally be off by several times what they show, above all where many bands cross near an edge, as in a supercell."}, "notes": ["Each mass is that of one parabolic band with as many electrons and the same conductivity or Seebeck coefficient.", "The values without an axis are for grains of all orientations side by side.", "While one sign of carrier conducts, the coefficient depends on how the relaxation time changes with energy, and not on its length. The second set of values has scattering in proportion to the density of states, which in doped crystals missed measurements by more, nearly always falling short, and sometimes had the wrong sign.", "Doping only moves the Fermi level in the static crystal's bands, which is crude at 10²¹ per cm³. Phonon drag and polarons are left out, and whether the crystal can be so doped or so heated isn't calculated.", "The remaining notes are on the crystal's structure and ground state.", "In a chromate or an alkali metal's vanadate, the gap in r²SCAN can be too wide, as four were by 15 to 23% in our tests."], "caution": "Some of these results are doubtful; see the notes after them.", "structure": {"cell": {"a": 5.365, "c": 9.187}, "sites": [["Rb", "2a", 0, 0, 0], ["Li", "2b", "1/3", "2/3", 0.1849], ["Cr", "2b", "1/3", "2/3", 0.7966], ["O", "2b", "1/3", "2/3", 0.9753], ["O", "6c", 0.0371, 0.3841, 0.7397]], "relaxed_in": "r²SCAN", "starting_structure": "a calculated one from the Materials Project"}, "values": {"net_doping_per_cm3": [1e+18, 1e+19, 1e+20, 1e+21], "seebeck_coefficient_microvolt_per_K": {"300 K": [-802, -604, -405, -205], "600 K": [-846, -648, -449, -250], "900 K": [-869, -671, -472, -273]}, "seebeck_coefficient_with_scattering_by_density_of_states_microvolt_per_K": {"300 K": [-794, -595, -397, -197], "600 K": [-834, -635, -437, -236], "900 K": [-859, -660, -462, -262]}, "seebeck_coefficient_by_axis_microvolt_per_K": {"a": {"300 K": [-786, -588, -390, -194], "600 K": [-860, -662, -463, -267], "900 K": [-888, -689, -491, -292]}, "c": {"300 K": [-805, -607, -408, -207], "600 K": [-843, -645, -446, -246], "900 K": [-866, -667, -468, -269]}}, "conductivity_over_relaxation_time_1e18_per_ohm_m_s": {"300 K": [0.0029, 0.029, 0.29, 2.7], "600 K": [0.0019, 0.019, 0.19, 1.8], "900 K": [0.0014, 0.014, 0.14, 1.3]}, "conductivity_over_relaxation_time_by_axis_1e18_per_ohm_m_s": {"a": {"300 K": [0.0007, 0.007, 0.07, 0.63], "600 K": [0.00047, 0.0047, 0.047, 0.45], "900 K": [0.00036, 0.0036, 0.036, 0.35]}, "c": {"300 K": [0.0072, 0.072, 0.72, 6.9], "600 K": [0.0048, 0.048, 0.48, 4.5], "900 K": [0.0034, 0.034, 0.33, 3.2]}}, "fermi_level_above_the_conduction_band_bottom_eV": {"300 K": [-0.19, -0.13, -0.07, -0.01], "600 K": [-0.43, -0.31, -0.19, -0.07], "900 K": [-0.68, -0.51, -0.33, -0.14]}, "conductivity_mass_in_electron_masses": {"300 K": [9.8, 9.8, 9.9, 10], "600 K": [15, 15, 15, 16], "900 K": [21, 21, 21, 22]}, "seebeck_mass_in_electron_masses": {"300 K": [11, 11, 11, 10], "600 K": [7.7, 7.7, 7.6, 7.3], "900 K": [6.1, 6.1, 6.1, 5.9]}, "highest_power_factor_over_relaxation_time_1e10_W_per_m_K2_s": {"300 K": 11, "600 K": 11, "900 K": 9.7}, "doping_at_that_power_factor_per_cm3": {"300 K": 1e+21, "600 K": 1e+21, "900 K": 1e+21}, "seebeck_coefficient_at_that_power_factor_microvolt_per_K": {"300 K": -205, "600 K": -250, "900 K": -273}, "gap_of_these_bands_eV": 4.43}, "ground_state": {"method": "r²SCAN", "program": "dft", "energy_above_hull_meV_per_atom": 0, "magnetic_order": "none"}, "notes_on_the_results": {"notes": ["The electrons are so heavy that they may hop rather than move in bands, which the calculation assumes.", "The bands are r²SCAN's, corrected by a fit to HSE06's own levels at 40 k-points. Near the edges the fit misses a point that is left out of it by about 1 meV, on average.", "The bands have a gap of 4.43 eV, against a gap of 3.27 eV in r²SCAN with spin–orbit coupling.", "Within 0.3 eV of their bottom, the conduction bands have minima at M (one valley), at Γ (one valley, 0.07 eV higher), at L (3 valleys, 0.10 eV higher), at M (one valley, 0.16 eV higher) and further off at other points. Valleys with a barrier of under 15 meV between them count as one. Where two bands cross, the interpolation can make the crossing look like a valley.", "The sums count the calculated bands' states within 1.2 eV of the band edges, with BoltzTraP2's limit on the Fermi function's argument (fd._FD_XMAX) set to 60. For the second set, our script finds the mean squared velocity at each energy in bins of 0.005 meV, on up to eight randomly shifted k-meshes.", "BoltzTraP2 interpolated the bands from 239 k-points that symmetry leaves distinct, and misses further points near the edges by about 1 meV. The crystal's lattice planes lie up to 9.2 Å apart, so each k-point near a band edge was put on a line of 16 across the zone, at right angles to those planes. As a check, the sums were repeated with lines of half as many, and with a Fourier series that is smoother from one line to the next, each time with other random shifts. That changes the given tables of Seebeck coefficients and conductivities by 3% or less, with a coefficient's size taken as at least 86 μV/K and at most 500.", "The highest power factor is sought among the dopings of 10¹⁷ to 10²¹ per cm³ that give the coefficient the carriers' own sign, and leave the Fermi level within 0.5 eV of the gap. At 300, 600 and 900 K it is still rising at one of those limits."]}, "run_times": {"this_property": ["r²SCAN+SOC single point with band energies, 3 runs (14 atoms, 48 k-points): from 6 s (bands at 6 k-points) to 28 s (bands at 80 k-points) on 16 vCPUs (AMD EPYC), summing to 44 s.", "Gaussian-process model of a hybrid's correction to the bands, 3 runs: 1 to 2 s each on 4 vCPUs (AMD EPYC), summing to 4 s.", "HSE06+SOC single point with band energies, 2 runs (14 atoms, 18 k-points, light settings): 3.6 min (bands at 15 k-points) and 4.3 min (bands at 19 k-points) on 16 vCPUs (AMD EPYC).", "r²SCAN+SOC single point with band energies, 2 runs (14 atoms, 48 k-points): 90 s (bands at 86 k-points) and 94 s (bands at 87 k-points) on 16 vCPUs (Intel Xeon).", "BoltzTraP2, band interpolation and Boltzmann transport, 3 runs (14 atoms, 20 bands): from 36 s (123 irreducible k-points) to 40 s (239 irreducible k-points) on 4 vCPUs (AMD EPYC), summing to 1.9 min.", "BoltzTraP2, band interpolation and search for valleys (14 atoms, 20 bands, 72 irreducible k-points): 4 s on 4 vCPUs (AMD EPYC).", "Together these used 3.3 vCPU-hours."]}}